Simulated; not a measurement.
{"formula": "CaAu5In2", "space_group": "Immm", "property": "optical response and colour of a metal", "method": {"name": "r²SCAN", "program": "dft", "known_error": "In our tests on 21 metals, its reflectance near 633 nm missed the measured one by 4 percentage points in the median, but by 19 to 28 in copper, TiN and AuAl₂, and in an earlier test by 38 in VN."}, "notes": ["The spectrum is that of independent particles, without local fields or spin–orbit coupling. The free electrons' damping isn't calculated, but taken as 0.1 eV. The transitions between bands are smeared by 0.1 eV, and their lifetimes, which would smooth peaks and dips, are left out.", "A reflectance is a flat surface's at normal incidence, and the colour is that of its mirror reflection in daylight. They and ε are means over polarisations. The film is free-standing and has that mean ε, and the sunlight is AM1.5G. The sphere is far smaller than the wavelength, and a value for a range is a mean over photon energy.", "r²SCAN puts the filled d bands of Au too high, so any transitions from them begin too low, in a true metal by some tenths of an eV.", "The lowest plasmon is taken as the first energy at which ε₁ rises through zero with an ε₂ under 2, or under 5 if that zero is sharp. The strongest peak of energy loss can lie far higher. Over 8 eV ε₁ often grazes zero, so the plasmon can be many eV wide, and another zero could have counted. Its energy hasn't been tested against measurement."], "values": {"unscreened_plasma_energy_of_free_electrons_eV": 5.56, "least_unscreened_plasma_energy_over_polarisations_eV": 5.04, "polarisation_of_plasmon_and_onset": "along c", "lowest_plasmon_eV": 8.84, "interband_onset_eV": null, "reflectance_percent": {"450 nm": 69, "550 nm": 72, "633 nm": 75, "650 nm": 75}, "permittivity_at_633_nm": {"ε1": -17, "ε2": 16}, "interband_ε2": {"0.5 eV": 111, "0.75 eV": 72, "1 eV": 44, "1.25 eV": 28, "1.5 eV": 23, "2 eV": 14, "3 eV": 5.8, "5 eV": 4.0}, "plasmonic_quality_−ε1/ε2_at_633_nm": 1.1, "colour_CIELAB": {"L*": 88, "a*": 0, "b*": 3, "C*": 3}, "sunlight_absorbed_by_an_opaque_piece_percent": 26, "daylight_through_a_10_nm_film_percent": 28, "width_of_hyperbolic_range_eV": 0.0, "absorption_of_a_small_sphere_in_water_um2_per_um3": {"400 to 700 nm": 21, "700 to 1350 nm": 3.4}, "mean_interband_ε2_from_800_to_2500_nm": 51}, "structure": {"cell": {"a": 4.166, "b": 6.61, "c": 12.637}, "sites": [["Ca", "2a", 0, 0, 0], ["Au", "2d", 0.5, 0, 0.5], ["Au", "8l", 0, 0.22, 0.3861], ["In", "4j", 0.5, 0, 0.2699]], "relaxed_in": "r²SCAN", "starting_structure": "a guess, made by putting other elements into a known structure and scaling its cell"}, "ground_state": {"method": "r²SCAN", "program": "dft", "energy_above_hull_meV_per_atom": 58, "magnetic_order": "none"}, "notes_on_the_results": {"notes": ["The free electrons' plasma energy is 5.56 eV (5.0 along a, 5.8 along b and 5.8 along c). The plasmon is given for light polarised along c, where the crystal conducts best. With the transitions between bands, the lowest plasmon lies at 8.84 eV, where that polarisation's ε₁ rises through zero and ε₂, with the free electrons' part, is 1.8.", "For light polarised along c, the ε₂ of the transitions between bands is already over 1 at 0.3 eV, the lowest energy that is looked at, so no onset is given. A clear window, in which it stays under 1 just above the plasmon, is looked for only where the plasmon lies under 5 eV.", "At 633 nm, by axis, ε is −12 + 18i along a, −19 + 13i along b and −20 + 15i along c. Depending on the polarisation, it reflects 68% along a, 78% along b and 78% along c, a contrast of 10 points.", "The absorption of a small sphere of it in water has no strong, clear peak between 0.5 and 5 eV, but rises to 96 μm² per μm³ by 5 eV. The sphere's plasmon needs ε₁ near −3.5 and a small ε₂.", "From 6.14 eV to 6.97 eV, ε₁ is negative for one polarisation and positive for another. But to count as hyperbolic it has to be larger in size than ε₂ in both, and no such range is 0.05 eV wide. Within that stretch it comes nearest at 6.48 eV, where ε is −0.09 + 3.7i along a, 0.29 + 3.7i along b and −0.97 + 3.1i along c."]}, "run_times": {"this_property": ["r²SCAN single point with independent-particle optics (8 atoms, 432 k-points, 122 bands, k·p interpolation between the k-points): 2.3 min on 4 vCPUs (AMD EPYC)."]}}